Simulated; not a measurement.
{"fragment": "SiH2OCH(CH2N(CH3)2)(CH3)", "formula": "SiC5H14NO", "face": "δ-Ni₂Si(100)", "about": "Part of a network of reactions for the thermal atomic layer deposition of Ni2Si on itself. The slab was cut from the crystal at rev-vdW-DF2's lattice (a = 5.016, b = 3.715, c = 7.040 Å), and is 6.9 Å thick, with its lowest 44% of atoms held and Ni outermost. In rev-vdW-DF2 it had the lowest surface energy, by only 1 to 3%, of 57 endings of 9 low-index faces that aren't polar, each in its smallest cell, at chemical potentials midway between those of the film's equilibria with its two neighbouring solids. In rev-vdW-DF2's tests of this slab with Cl, CO and an adatom, a finer k-mesh than the energies' moved an energy of adsorption by up to 0.007 eV (0.5%), a wider cell (where the site was the same) by 0.009 eV (0.7%), and more held layers by 0.07 eV (5.0%), where the percentages are of those energies' mean size. The film is taken to be this form of the crystal, though it may grow in another, or be amorphous.", "method": "Plane-wave PAW DFT. rev-vdW-DF2 made the structures and vibrations, from starts that learned potentials proposed, and r²SCAN+rVV10, optB88-vdW and RPBE are single points on those structures. optB88-vdW is close kin to rev-vdW-DF2, so their agreement shows little, and RPBE has no dispersion, so it binds large fragments too weakly. A star marks what is adsorbed. Each fragment is alone in its cell on a clean face, where a film that grows is crowded and rough. Energies are electronic, with no zero-point energy unless they say so. The slab is Ni48Si24, with its lowest 32 atoms held, in a cell of 1.05 nm² by 25 Å, with a dipole correction. Its k-mesh is 2×2 shifted for structures and 3×3 for energies, which are extrapolated from a Gaussian smearing of 0.2 eV. Each energy had a search for lower electronic states. rev-vdW-DF2's also tested for a magnet, and the other methods have spin only where it found one. Free molecules and solids were relaxed in rev-vdW-DF2 too, in cells and meshes of their own, and each method has one cutoff for them and the slab. Atoms count as bonded within 1.22 times the sum of their covalent radii plus 0.1 Å, and hollows of different stacking aren't told apart. Wavenumbers are with the slab held still, so by the reduced mass the stretch of a bond to one of its atoms is too low, by up to about half where that atom is much the lighter.", "search": "The learned potential PET-MAD relaxed 112 starts, which were made by docking it at random sites. It then tried 96 changes to the lowest. Another learned potential relaxed 144 more starts. DFT relaxed 5 of the proposed structures.", "known_errors": ["Against 9 binding energies of H, O and small molecules on Ru, Rh and Ir, derived from measurements, the mean absolute error was 0.33 eV (29% of the mean size) in rev-vdW-DF2, 0.49 (43%) in r²SCAN+rVV10, 0.33 (29%) in optB88-vdW and 0.29 (25%) in RPBE. In rev-vdW-DF2, all of them were too strong. RPBE's error is mostly that of NH₃ and two alkanes, which it binds too weakly or not at all. In rev-vdW-DF2, 7 differences between them of over 0.2 eV (0.61 on average) were 25% off, and 100% had the right sign. So rev-vdW-DF2 missed our pass mark (0.2 eV and 25%, with differences under 50% off and 85% right in sign). Trends between faces are barely tested. No measured case had a halogen, a precursor or a large ligand, or was on Mo or a compound.", "A random 75 early fragments were searched again, about three times as hard and from another seed. In rev-vdW-DF2 that found a state over 0.1 eV lower (3% of a mean formation energy) in 6 of them, by at most 0.8 eV. The larger ones among them had had about 50 to 65 starts on PET-MAD, where later ones have 112."], "first_starts_that_became_something_else_on_PET-MAD": {"SiHOCH(CH2N(CH3)2)(CH3)* + H*": 8, "cyclo[CH(CH3)CH2N(CH3)2SiHO]* + H*": 1, "SiOCH(CH2N(CH3)2)(CH3)* + 2 H*": 1}, "formation_energy_eV": {"reaction": "5 CH4(g) + NH3(g) + H2O(g) + SiH4(g) → SiH2OCH(CH2N(CH3)2)(CH3)* + 7.5 H2(g)", "rev-vdW-DF2": 0.95, "r²SCAN+rVV10": 1.11, "optB88-vdW": 0.9, "RPBE": 3.95, "range": "3.05 eV, 177% of their mean size (0.21 eV without RPBE)", "signs": "agree"}, "in_rev-vdW-DF2": {"bonded": "N to 1 Ni; Si to 2 Ni; H to 1 Ni", "bonds_to_the_slab_Å": {"N10–Ni(s)": [2.06], "Si20–Ni(s)": [2.26, 2.29], "H22–Ni(s)": [1.58]}, "own_bonds_Å": {"C1–C5": 1.52, "C5–C7": 1.53, "C7–N10": 1.5, "N10–C11": 1.49, "N10–C15": 1.49, "C5–O19": 1.42, "O19–Si20": 1.67, "Si20–H21": 1.5, "Si20–H22": 1.72}, "bader_charge_e": 0.18, "bader_charges_e": {"C1": 0.02, "C5": 0.51, "C7": 0.29, "N10": -0.91, "C11": 0.28, "C15": 0.29, "O19": -1.35, "Si20": 2.03}, "work_function_eV": {"clean": 4.95, "with_it": 4.13}, "d_band_centre_of_the_bonded_atoms_when_clean_eV": -1.43, "largest_move_of_a_slab_atom_Å": 0.24, "wavenumbers_cm-1": "60 62 89 115 156 175 190 202 219 227 245 268 301 322 333 337 424 468 508 512 525 651 683 797 826 880 903 952 972 996 1046 1080 1083 1091 1125 1142 1168 1205 1247 1275 1319 1349 1363 1385 1399 1417 1419 1425 1432 1439 1441 1445 1591 2110 2690 2886 2892 2903 2940 2966 2983 3011 3012 3016 3030 3099", "poses_and_their_eV_above_it_on_the_structures_mesh": [["N to 1 Ni; Si to 2 Ni; H to 1 Ni", 0.0], ["N to 1 Ni; Si to 3 Ni and 1 Si; H to 1 Ni (×2)", 0.06], ["N to 1 Ni; Si to 3 Ni and 1 Si; H to 1 Ni (×2)", 0.16]], "structure_Å": "C1 0.00 0.00 3.04; H2 -0.02 1.03 2.66; H3 -0.15 0.02 4.13; H4 0.99 -0.42 2.82; C5 -1.10 -0.81 2.37; H6 -0.91 -0.80 1.26; C7 -1.04 -2.27 2.82; H8 -0.01 -2.61 2.63; H9 -1.22 -2.31 3.91; N10 -1.94 -3.26 2.16; C11 -3.33 -3.15 2.69; H12 -3.31 -3.24 3.79; H13 -3.77 -2.19 2.41; H14 -3.94 -3.95 2.27; C15 -1.45 -4.61 2.55; H16 -2.11 -5.38 2.13; H17 -0.43 -4.76 2.16; H18 -1.44 -4.70 3.66; O19 -2.36 -0.20 2.64; Si20 -3.44 0.56 1.62; H21 -4.03 1.60 2.52; H22 -4.76 -0.53 1.66; Ni(s) -1.97 -3.17 0.10; Ni(s) -2.91 1.16 -0.49; Ni(s) -4.65 -0.63 0.08"}, "run_times": ["a search for a fragment's poses with the learned potential PET-MAD (94 atoms): 792 s on 16 vCPUs (Intel Xeon).", "relaxations with a learned potential, and not DFT (94 atoms): 35 s on one shared H100.", "rev-vdW-DF2 relaxation of a slab, 6 runs (72 to 94 atoms): 23 to 1,071 s each on 16 vCPUs (AMD EPYC, Intel Xeon).", "rev-vdW-DF2 single point on a slab, with a search for lower electronic states, 4 runs (72 to 94 atoms): 17 to 949 s each on 16 vCPUs (AMD EPYC, Intel Xeon).", "r²SCAN+rVV10 single point on a slab, with a search for lower electronic states, 2 runs (72 to 94 atoms): 100 to 405 s each on 16 vCPUs (AMD EPYC, Intel Xeon).", "optB88-vdW single point on a slab, with a search for lower electronic states, 2 runs (72 to 94 atoms): 37 to 50 s each on 16 vCPUs (AMD EPYC).", "RPBE single point on a slab, with a search for lower electronic states, 2 runs (72 to 94 atoms): 30 to 50 s each on 16 vCPUs (AMD EPYC).", "rev-vdW-DF2 force constants of an adsorbate by finite differences in the DFT code, 4 runs (94 atoms): 493 to 903 s each on 16 vCPUs (AMD EPYC, Intel Xeon)."]}